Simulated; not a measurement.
{"formula": "YCu4Ge2", "space_group": "Cmmm", "property": "plasma frequency and Fermi velocity", "method": {"name": "r²SCAN", "program": "The DFT code and BoltzTraP2 26.3.1", "known_error": "In our tests on 28 metals, its plasma frequencies missed the measured ones by 13% in the median and were mostly too high, most of all in the magnets Fe and FeSn, at 1.7 and 2.6 times the measured."}, "notes": ["BoltzTraP2 interpolated the bands from 848 irreducible k-points. The sums over the Fermi surface are at 300 K, without spin–orbit coupling. The plasma frequency is Drude's, unscreened. All electrons are taken to have one mean free path λ, which isn't calculated. Correlations that make electrons heavier are left out."], "structure": {"cell": {"a": 4.009, "b": 13.29, "c": 4.012}, "sites": [["Y", "2a", 0, 0, 0], ["Cu", "4i", 0, 0.3081, 0], ["Cu", "4j", 0, 0.1912, 0.5], ["Ge", "4j", 0, 0.406, 0.5]], "relaxed_in": "r²SCAN", "starting_structure": "a guess, made by putting other elements into a known structure and scaling its cell"}, "values": {"plasma_frequency_eV": 6.0, "rms_fermi_velocity_1e5_m_per_s": 8.76, "resistivity_times_mean_free_path_1e-16_ohm_m2": 12.4, "lowest_plasma_frequency_eV": 5.52, "highest_plasma_frequency_eV": 6.69, "resistivity_times_mean_free_path_along_best_axis_1e-16_ohm_m2": 10.6, "resistivity_times_mean_free_path_along_worst_axis_1e-16_ohm_m2": 14.3}, "ground_state": {"method": "r²SCAN", "program": "dft", "energy_above_hull_meV_per_atom": 57, "magnetic_order": "none"}, "notes_on_the_results": {"notes": ["The plasma frequency is 6.69 eV along b, 5.71 along a and 5.52 along c, with a root mean square of 6.00. On their own k-mesh, these sums have 0.27 states per eV and atom at the Fermi level.", "The resistivity times λ is 10.6 × 10⁻¹⁶ Ω m² along b, 12.9 along a and 14.3 along c, with a harmonic mean of 12.4.", "The remaining notes are on the crystal's structure and ground state.", "Another structure of this formula, one from Alexandria in space group P4_2/mnm, lies 15 meV per atom below the crystal."]}, "run_times": {"this_property": ["r²SCAN single point with band energies (7 atoms, 400 k-points, bands at 132 k-points): 23 s on 4 vCPUs (Intel Xeon).", "r²SCAN single point with band energies, 4 runs (7 atoms, 400 k-points): from 6 s (bands at 335 k-points) to 16 s (bands at 320 k-points) on 16 vCPUs, summing to 41 s.", "BoltzTraP2, band interpolation and Boltzmann transport, 3 runs (7 atoms, 5 bands): from 10 s (132 irreducible k-points) to 11 s (848 irreducible k-points) on 4 vCPUs (AMD EPYC), summing to 32 s.", "Together these used 15 vCPU-minutes."]}}